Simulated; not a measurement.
{"formula": "Rb3P6N11", "space_group": "P4_132", "property": "effective masses", "method": {"name": "r²SCAN without spin–orbit coupling or phonons, as the bare bands' conductivity masses, averaged over each edge's carriers at 300 K", "program": "The DFT code and BoltzTraP2 26.3.1", "known_error": "In our tests against HSE06 with spin–orbit coupling, r²SCAN's mean masses were 8% off for the electrons of 12 semiconductors and 13% off for the holes of nine, which were mostly too light."}, "notes": ["The distance to the next band is the least at one k-point, among the states within 0.1 eV of the edge.", "A density-of-states mass gives the effective density of states at 300 K, and can lie under the conductivity mass where a band isn't parabolic.", "The remaining notes are on the crystal's structure and ground state.", "The gap in r²SCAN is typically 20 to 30% too narrow, by our tests."], "structure": {"cell": {"a": 10.525}, "sites": [["Rb", "4a", 0.375, 0.375, 0.375], ["Rb", "8c", 0.7619, 0.7619, 0.7619], ["P", "24e", 0.0405, 0.8206, 0.5475], ["N", "8c", 0.1994, 0.1994, 0.1994], ["N", "12d", 0.125, 0.1914, 0.4414], ["N", "24e", 0.0109, 0.3466, 0.2767]], "relaxed_in": "r²SCAN", "starting_structure": "a calculated one from the Materials Project"}, "values": {"electron_mass_mₑ": 0.64, "electron_density_of_states_mass_mₑ": 0.63, "effective_density_of_conduction_states_at_300_K_per_cm3": 1.2e+19, "conduction_bottom_at": "Γ", "distance_to_the_next_conduction_band_eV": 0.46, "hole_mass_mₑ": 2.1, "hole_density_of_states_mass_mₑ": 1.8, "effective_density_of_valence_states_at_300_K_per_cm3": 6.1e+19, "valence_top_at": "Γ", "distance_to_the_next_valence_band_eV": 0.17}, "ground_state": {"method": "r²SCAN", "program": "dft", "energy_above_hull_meV_per_atom": 0, "magnetic_order": "none"}, "run_times": {"this_property": ["r²SCAN single point with band energies, 6 runs (80 atoms, 3×3×3 k-mesh): from 19 s (bands at 3 k-points) to 10 min (bands at 320 k-points) on 16 vCPUs (AMD EPYC), summing to 23 min.", "BoltzTraP2, band interpolation and Boltzmann transport (80 atoms, 9 bands, 69 irreducible k-points): 4 s on 4 vCPUs (AMD EPYC).", "Together these used 6.2 vCPU-hours."]}}